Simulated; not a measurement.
{"formula": "HgI2", "space_group": "P4_2/nmc", "property": "Seebeck coefficient against doping and temperature", "of": {"carriers": "electrons"}, "method": {"name": "Boltzmann equation at a constant relaxation time, on r²SCAN's bands with spin–orbit coupling and without rVV10", "program": "The DFT code and BoltzTraP2 26.3.1", "known_error": "In our only tests with gaps over 1 eV in r²SCAN, on three oxides and TiCoSb, whose gaps reach 2.2 eV, it fell short of all 14 measured coefficients, typically by a third. Our checks add no k-points between the lines that a note describes, so a value can occasionally be off by several times what they show, above all where many bands cross near an edge, as in a supercell."}, "notes": ["Each mass is that of one parabolic band with as many electrons and the same conductivity or Seebeck coefficient.", "The values without an axis are for grains of all orientations side by side.", "While one sign of carrier conducts, the coefficient depends on how the relaxation time changes with energy, and not on its length. The second set of values has scattering in proportion to the density of states, which in doped crystals missed measurements by more, nearly always falling short, and sometimes had the wrong sign.", "Doping only moves the Fermi level in the static crystal's bands, which is crude at 10²¹ per cm³. Phonon drag and polarons are left out, and whether the crystal can be so doped or so heated isn't calculated.", "The remaining notes are on the crystal's structure and ground state.", "The gap of a halide in r²SCAN+rVV10 is typically 25 to 35% too narrow, by our tests.", "With spin–orbit coupling a gap in r²SCAN+rVV10 is usually too narrow, so it needn't be nearer the real one than the gap without."], "caution": "Some of these results are doubtful; see the notes after them.", "values": {"net_doping_per_cm3": [1e+18, 1e+19, 1e+20, 1e+21], "seebeck_coefficient_microvolt_per_K": {"300 K": [-294, -123, -34, null], "600 K": [-388, -201, -72, null], "900 K": [-452, -260, -116, null]}, "seebeck_coefficient_with_scattering_by_density_of_states_microvolt_per_K": {"300 K": [-245, -81, -6, null], "600 K": [-330, -144, -15, null], "900 K": [-382, -190, -34, null]}, "seebeck_coefficient_by_axis_microvolt_per_K": {"a": {"300 K": [-294, -122, -34, null], "600 K": [-388, -200, -73, null], "900 K": [-452, -261, -119, null]}, "c": {"300 K": [-295, -124, -35, null], "600 K": [-390, -202, -71, null], "900 K": [-451, -260, -110, null]}}, "conductivity_over_relaxation_time_1e18_per_ohm_m_s": {"300 K": [0.13, 1.2, 8.4, null], "600 K": [0.11, 1.1, 8.0, null], "900 K": [0.098, 0.95, 7.3, null]}, "conductivity_over_relaxation_time_by_axis_1e18_per_ohm_m_s": {"a": {"300 K": [0.13, 1.3, 8.9, null], "600 K": [0.12, 1.1, 8.5, null], "900 K": [0.1, 1.0, 7.7, null]}, "c": {"300 K": [0.11, 1.0, 7.5, null], "600 K": [0.098, 0.94, 7.1, null], "900 K": [0.086, 0.83, 6.4, null]}}, "undoped_seebeck_coefficient_microvolt_per_K": {"600 K": -676, "900 K": -503}, "undoped_seebeck_coefficient_with_scattering_by_density_of_states_microvolt_per_K": {"600 K": -984, "900 K": -679}, "undoped_seebeck_coefficient_by_axis_microvolt_per_K": {"a": {"600 K": -640, "900 K": -475}, "c": {"600 K": -770, "900 K": -574}}, "undoped_conductivity_over_relaxation_time_1e18_per_ohm_m_s": {"600 K": 2.4e-05, "900 K": 0.0023}, "undoped_conductivity_over_relaxation_time_by_axis_1e18_per_ohm_m_s": {"a": {"600 K": 2.6e-05, "900 K": 0.0025}, "c": {"600 K": 2e-05, "900 K": 0.0019}}, "undoped_carriers_of_each_sign_per_cm3": {"600 K": 170000000000000.0, "900 K": 1.9e+16}, "fermi_level_above_the_conduction_band_bottom_eV": {"300 K": [-0.02, 0.07, 0.3, null], "600 K": [-0.1, 0.04, 0.28, null], "900 K": [-0.21, -0.02, 0.25, null]}, "conductivity_mass_in_electron_masses": {"300 K": [0.22, 0.24, 0.33, null], "600 K": [0.25, 0.26, 0.35, null], "900 K": [0.29, 0.3, 0.39, null]}, "seebeck_mass_in_electron_masses": {"300 K": [0.21, 0.22, 0.24, null], "600 K": [0.22, 0.22, 0.27, null], "900 K": [0.24, 0.25, 0.31, null]}, "highest_power_factor_over_relaxation_time_1e10_W_per_m_K2_s": {"300 K": 2.2, "600 K": 8.3, "900 K": 15}, "doping_at_that_power_factor_per_cm3": {"300 K": 3e+20, "600 K": 4e+20, "900 K": 5e+20}, "seebeck_coefficient_at_that_power_factor_microvolt_per_K": {"300 K": -35, "600 K": -65, "900 K": -85}, "with_a_coefficient_of_at_least_100_microvolt_per_K": {"highest_power_factor_over_relaxation_time_1e10_W_per_m_K2_s": {"300 K": 1.8, "600 K": 4.8, "900 K": 11}, "doping_at_that_power_factor_per_cm3": {"300 K": 9e+18, "600 K": 3e+19, "900 K": 2e+20}, "seebeck_coefficient_at_that_power_factor_microvolt_per_K": {"300 K": -132, "600 K": -137, "900 K": -100}}, "gap_of_these_bands_eV": 1.2}, "structure": {"origin_choice": 2, "cell": {"a": 4.4, "c": 12.466}, "sites": [["Hg", "2a", 0.75, 0.25, 0.75], ["I", "4d", 0.25, 0.25, 0.1085]], "relaxed_in": "r²SCAN+rVV10", "starting_structure": "a measured one from the Crystallography Open Database"}, "ground_state": {"method": "r²SCAN+rVV10", "program": "dft", "energy_above_hull_meV_per_atom": 0, "magnetic_order": "none"}, "notes_on_the_results": {"notes": ["The bands have a gap of 1.20 eV, against a gap of 1.49 eV without spin–orbit coupling.", "The sums count the calculated bands' states within 1.2 eV of the band edges, with BoltzTraP2's limit on the Fermi function's argument (fd._FD_XMAX) set to 60. For the second set, our script finds the mean squared velocity at each energy in bins of 0.005 meV, on up to eight randomly shifted k-meshes.", "BoltzTraP2 interpolated the bands from 286 k-points that symmetry leaves distinct, and misses further points near the edges by about 1 meV. The crystal's lattice planes lie up to 12.5 Å apart, so each k-point near a band edge was put on a line of 16 across the zone, at right angles to those planes. As a check, the sums were repeated with lines of half as many, and with a Fourier series that is smoother from one line to the next, each time with other random shifts. That changes the given tables of Seebeck coefficients and conductivities by 3% or less, with a coefficient's size taken as at least 86 μV/K and at most 500.", "The undoped values hang on the gap, and the coefficient above all on the assumption that electrons and holes have the same relaxation time. At 600 and 900 K they hold only for a perfect crystal, since a real one's defects can outnumber so few carriers. At 300 K so few carriers cross the gap that they aren't given.", "A null Seebeck coefficient at one doping is where the Fermi level would lie over 0.5 eV beyond the gap, which wasn't calculated.", "The highest power factor is sought among the dopings of 10¹⁷ to 10²¹ per cm³ that give the coefficient the carriers' own sign, and leave the Fermi level within 0.5 eV of the gap. At 300, 600 and 900 K it is still rising at one of those limits. At 300, 600 and 900 K its coefficient is under 100 μV/K in size, so the carriers' own conduction of heat would leave a poor thermoelectric."]}, "run_times": {"this_property": ["r²SCAN single point, 2 runs (6 atoms): 6 s (36 k-points) and 10 s (144 k-points) on 4 vCPUs (AMD EPYC).", "r²SCAN single point with band energies, 2 runs (6 atoms, 36 k-points): 7 s (bands at 3 k-points) and 10 s (bands at 40 k-points) on 4 vCPUs (AMD EPYC).", "r²SCAN+SOC single point with band energies, 2 runs (6 atoms, 36 k-points): 8 s (bands at 26 k-points) and 14 s (bands at 49 k-points) on 16 vCPUs (AMD EPYC).", "r²SCAN+SOC single point with band energies, 2 runs (6 atoms, 36 k-points): 12 s (bands at 3 k-points) and 20 s (bands at 19 k-points) on 4 vCPUs (AMD EPYC).", "r²SCAN+SOC single point with band energies (6 atoms, 36 k-points, bands at 219 k-points): 3.8 min on 4 vCPUs (Intel Xeon).", "BoltzTraP2, band interpolation and Boltzmann transport, 3 runs (6 atoms, 7 bands): from 13 s to 19 s (both of those: 286 irreducible k-points) on 4 vCPUs (AMD EPYC), summing to 49 s.", "Together these used 29 vCPU-minutes."]}}